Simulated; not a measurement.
{"formula": "Al", "space_group": "Fm-3m", "property": "sound speeds, the Debye temperature, and rough estimates of the thermal conductivity", "method": {"name": "Christoffel's equation for sound, starting from the crystal as relaxed in AM05", "program": "VASP 6.6.1", "run_in": "AM05", "by_quantity": ["Debye temperature, longitudinal speed of sound, transverse speed of sound: AM05, from the elastic constants"], "in_general": "The elastic constants, from strained cells in the ground state's own method, give the speeds and the Debye temperature. Cahill's model gives the conductivity of a glass, and Slack's formula a rough one for the crystal, with no scattering calculated and the anharmonicity guessed from Poisson's ratio. In our test on 51 measured crystals, with r²SCAN's elastic constants, Slack's was typically off by a factor of 2.6, either way. The ground state's own program gives the stresses. Our own scripts fit the elastic constants to them, and apply the published formulas."}, "values": {"longitudinal_sound_speed_of_a_polycrystal_in_km/s": 7.01, "shear_sound_speed_of_a_polycrystal_in_km/s": 3.65, "Debye_mean_of_the_sound_speeds_in_km/s": 4.07, "highest_sound_speed_in_any_direction_in_km/s": 7.2, "lowest_sound_speed_in_any_direction_in_km/s": 3.28, "acoustic_impedance_of_a_polycrystal_in_MRayl": 19.5, "Debye_temperature_from_the_elastic_constants_in_K": 480, "least_lattice_thermal_conductivity_at_300_K_by_Cahill's_model_in_W/(m_K)": 1.04, "lattice_thermal_conductivity_at_300_K_by_Slack's_formula_in_W/(m_K)": null}, "structure": {"cell": {"a": 4.007}, "sites": [["Al", "4a", 0, 0, 0]], "relaxed_in": "AM05", "starting_structure": "a measured one from the Crystallography Open Database"}, "notes_on_the_results": {"notes": ["Sound, from the elastic constants by VASP's AM05: in a polycrystal 7.01 km/s lengthwise and 3.65 in shear, from a bulk modulus of 87.4 GPa, a shear modulus of 37.0 GPa and a density of 2.79 g/cm³. Its acoustic impedance is 19.5 MRayl.", "The three waves' speeds in km/s are 6.77, 3.91 and 3.91 along a. Over all directions they range from 3.28 to 7.20.", "Debye temperature: 480 K, from a mean speed of 4.07 km/s, which is over the single crystal's directions and weights the slowest waves most.", "Cahill's model gives 1.04 W/(m K) at 300 K for the conductivity that its lattice would have as a glass, which is roughly the least that it could have.", "In AM05 it is a metal, whose electrons carry and scatter heat, so Slack's estimate is left out."]}, "run_times": {"this_calculation": ["The learned potential PET-OMat, finite-difference Hessian to precondition DFT's relaxation, 2 runs (1 atom): 1 s each on 4 vCPUs (AMD EPYC).", "VASP, AM05 relaxation in a fixed cell for the elastic constants, 2 runs (1 atom, 29×29×29 k-mesh, 1 step): 24 to 31 s each on 16 vCPUs.", "Together these used 15 vCPU-minutes."]}}